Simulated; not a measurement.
{"formula": "Ba2MnTaS6", "space_group": "Fm-3m", "property": "orbital make-up of the electronic states", "method": {"name": "r²SCAN, with Löwdin's projections of the states", "program": "our DFT code", "known_error": "In our tests on 61 crystals, our DFT code and VASP agreed within 0.05 eV on a centre and 1 point on a share nine times in ten, but another choice of orbitals often changes a share by 10 to 60% of itself, and typically moves a centre by 0.1 eV, or by 0.3 for an early metal's d and 0.7 for a metal's p."}, "notes": ["Our DFT code projects the states on free atoms' orbitals, made orthogonal by Löwdin's method, and our own script averages over energy, so counts and shares are approximate.", "A shell's centre is the mean energy of the middle 80% of its filled states, over all its element's atoms, and its marks are the means around their 10% and 90% points. Its count includes its share of the bonds, so a formally empty shell has one too.", "Energies are from the Fermi level, and states are counted down to −12 eV, or −17 for Ba 5p, Ta 5d and S 3p. A shell may have gaps between its marks, so its centre is a mean and needn't be a level. Weight in a distant band can pull a mark far out, and the centre too.", "Densities of states are of both spins, and are converged to about 5%, except beside narrow peaks and in dips. Those at the Fermi level are averaged over about 0.1 eV, so beside a steep edge they take in its tail.", "The rest of the states lies in shells that aren't named, such as most elements' outer s, or in no orbital, as between the atoms. Most metals' empty p shells aren't projected on, so their neighbours' counts and shares take in part of that weight.", "The empty d shell of Ba is projected on for the shares, and not for the counts.", "The d shell of Ba is wide enough to take in part of the neighbours' states, so its weight at the Fermi level can be too high.", "These states are calculated without spin–orbit coupling, which would split Ba 5p and Ta 5d.", "The remaining notes are on the crystal's structure and ground state.", "Without a U, r²SCAN can turn an insulating sulfide or selenide with moments into a metal, as r²SCAN did GaV₄S₈ in our tests, though most such metals had no gap in HSE06 either.", "r²SCAN can give a metal moments that are too large, or that the real one lacks, and can choose the wrong order."], "structure": {"cell": {"a": 9.712}, "sites": [["Ba", "8c", 0.25, 0.25, 0.25], ["Mn", "4a", 0, 0, 0], ["Ta", "4b", 0.5, 0.5, 0.5], ["S", "24e", 0.2505, 0, 0]], "relaxed_in": "r²SCAN", "starting_structure": "a calculated one from the Open Quantum Materials Database"}, "values": {"filled_shells": {"Ba 5p": {"electrons_per_atom": 6.0, "centre_eV": -12.55, "lower_mark_eV": -13.3, "upper_mark_eV": -11.9}, "Mn 3d": {"electrons_per_atom": 5.3, "centre_eV": -3.22, "lower_mark_eV": -4.6, "upper_mark_eV": -1.1}, "Ta 5d": {"electrons_per_atom": 3.6, "centre_eV": null, "lower_mark_eV": null, "upper_mark_eV": -1.9}, "S 3p": {"electrons_per_atom": 4.9, "centre_eV": -2.53, "lower_mark_eV": -4.8, "upper_mark_eV": -0.6}}, "states_at_the_fermi_level_per_eV_per_atom": 0.35, "mean_states_per_eV_per_atom_in_ranges_from_the_fermi_level": {"−1.5 to 0 eV": 0.76, "−0.3 to 0 eV": 0.43, "0 to 0.3 eV": 0.19, "0 to 1.5 eV": 0.15}, "shares_at_the_fermi_level_percent": {"S 3p": 81, "Mn 3d": 11, "Ta 5d": 2, "Ba 5d": 2, "the rest": 4}, "states_at_the_fermi_level_per_eV_per_atom_of_its_element": {"Ba 5d": 0.034, "Mn 3d": 0.39, "Ta 5d": 0.084, "S 3p": 0.46}}, "ground_state": {"method": "r²SCAN", "program": "our DFT code", "energy_above_hull_meV_per_atom": 77, "magnetic_order": "antiferromagnetic"}, "notes_on_the_results": {"notes": ["Part of Ta 5d lies far down, among the s bands, which pull its lower mark down to −10.9 eV, and can pull its centre too, which comes out at −4.29 eV, so neither is given as a value.", "Within 1.5 eV of the Fermi level the density of states, per eV and atom and averaged over about 0.1 eV, is highest (1.11) at −1.00 eV. It stays above half of that from −1.93 to −0.38 eV, which reaches beyond those 1.5 eV. Within 1.5 eV of the Fermi level it is lowest (0.026) at +0.75 eV."]}, "run_times": {"this_property": ["Our DFT code, r²SCAN single point with density of states, 2 runs (20 atoms, 100 k-points, 700-point k-mesh for the density of states, spin-polarised): 35 to 39 s each on 16 vCPUs (AMD EPYC).", "Of these, the runs added for the analysis of the shells (methods run: r²SCAN) used 10 vCPU-minutes.", "Of these, the runs added for the analysis of the Fermi level (methods run: r²SCAN) used 9.3 vCPU-minutes.", "A calculation may also rest on runs that weren't added for it."]}}